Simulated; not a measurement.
{"formula": "Ba(OH)Br", "space_group": "P6_3mc", "property": "effective masses", "method": {"name": "r²SCAN without spin–orbit coupling or phonons, as the bare bands' conductivity masses, averaged over each edge's carriers at 300 K", "program": "The DFT code and BoltzTraP2 26.3.1", "known_error": "We have no test on bands as narrow as its holes', whose masses depend strongly on the functional, and whose real carriers often hop as small polarons, while in our tests the electrons' masses of 12 semiconductors were 8% off HSE06's."}, "notes": ["A carrier's mass is the harmonic mean over directions.", "The distance to the next band is the least at one k-point, among the states within 0.1 eV of the edge.", "The remaining notes are on the crystal's structure and ground state.", "The gap in r²SCAN is typically 20 to 30% too narrow, by our tests."], "caution": "Some of these results are doubtful; see the notes after them.", "values": {"electron_mass_mₑ": 0.39, "electron_masses_by_direction_mₑ": {"in the ab plane": 0.39, "along c": 0.4}, "electron_density_of_states_mass_mₑ": 0.39, "effective_density_of_conduction_states_at_300_K_per_cm3": 6e+18, "conduction_bottom_at": "Γ", "distance_to_the_next_conduction_band_eV": 0.56, "hole_mass_mₑ": 5.8, "hole_masses_by_direction_mₑ": {"in the ab plane": 6.1, "along c": 5.2}, "hole_density_of_states_mass_mₑ": 21, "effective_density_of_valence_states_at_300_K_per_cm3": 2.3e+21, "valence_top_at": "Γ", "distance_to_the_next_valence_band_eV": 0.0}, "structure": {"cell": {"a": 4.477, "c": 10.965}, "sites": [["Ba", "2b", "1/3", "2/3", 0], ["O", "2a", 0, 0, 0.0598], ["H", "2a", 0, 0, 0.148], ["Br", "2b", "1/3", "2/3", 0.3047]], "relaxed_in": "r²SCAN", "starting_structure": "a calculated one from the Open Quantum Materials Database"}, "ground_state": {"method": "r²SCAN", "program": "dft", "energy_above_hull_meV_per_atom": 18, "magnetic_order": "none"}, "notes_on_the_results": {"notes": ["Two bands meet at the valence top, to within 5 meV.", "A check of the slopes at some points suggests that the interpolation makes the holes about 8% too light.", "The remaining notes are on the crystal's structure and ground state.", "The crystal lies 18 meV per atom above another structure of this formula, one from the Materials Project in space group Pnma."]}, "run_times": {"this_property": ["r²SCAN single point with band energies, 2 runs (8 atoms, 75 k-points): 7 s (bands at 1 k-point) and 12 s (bands at 36 k-points) on 4 vCPUs (Intel Xeon).", "r²SCAN single point with band energies, 4 runs (8 atoms, 75 k-points): from 6 s (bands at 236 k-points) to 13 s (bands at 320 k-points) on 16 vCPUs (Intel Xeon), summing to 39 s.", "BoltzTraP2, band interpolation and Boltzmann transport (8 atoms, 6 bands, 418 irreducible k-points): 6 s on 4 vCPUs (AMD EPYC).", "Together these used 12 vCPU-minutes."]}}